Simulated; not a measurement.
{"formula": "RuPS", "space_group": "P2_1/c", "property": "point defect", "of": {"defect": "S vacancy"}, "method": {"name": "r²SCAN supercell at one k-point, searched from several starting structures in PBEsol, corrected for its size, and set against HSE06's band edges", "program": "VASP 6.6.1, with our DFT code for the band edges and the permittivity, and pydefect 0.10.1 for the correction", "known_error": "Seven anion vacancies' levels were 0.6 eV from measured ones on average; formation energies were 0.5 eV off for Schottky and Frenkel pairs, nearly all in halides, and a like calculation of neutral oxygen vacancies was 0.8 eV off."}, "notes": ["Charges from +2 to −2 were calculated, in a supercell of 72 atoms whose images lie 11.0 Å apart. There, at one mean-value k-point, away from Γ, VASP relaxed twelve defect structures with PBEsol, and then, with r²SCAN, the best at each charge that the defect held. A relaxation stops, often at its first step in the second functional, once it is predicted to gain under 4 meV more in the first or 8 meV in the second, and that gain is counted. One that runs out of steps may have up to 50 meV left. The size correction (after Kumagai and Oba) uses a static permittivity of 22 to 25 by axis."], "caution": "The crystal's structure or ground state is in some doubt; see the notes after the results.", "values": {"host_band_gap_eV": 1.24, "stable_charges": [2, 1, 0, -1, -2], "transition_levels": [{"charges": "+2/+1", "above_valence_band_eV": 0.42, "below_conduction_band_eV": 0.82}, {"charges": "+1/0", "above_valence_band_eV": 0.69, "below_conduction_band_eV": 0.54}, {"charges": "0/-1", "above_valence_band_eV": 0.95, "below_conduction_band_eV": 0.29}, {"charges": "-1/-2", "above_valence_band_eV": 0.99, "below_conduction_band_eV": 0.24}], "formation_energy_with_fermi_level_at_valence_band_top_eV": {"+2": 2.02, "+1": 2.44, "0": 3.14, "-1": 4.09, "-2": 5.08}, "formation_energy_with_fermi_level_in_mid_gap_eV": 3.06, "growth_for_these_energies": {"favours_the_defect": "most", "chemical_potentials_from_elements_at_0_K_eV": {"S": -0.83}, "in_equilibrium_with": ["the phases into which the crystal would decompose, in its place", "solid RuP₂ from the Materials Project", "solid RuS₂ from the Materials Project", "solid RuP from the Materials Project"]}, "opposite_growth": {"chemical_potentials_from_elements_at_0_K_eV": {"S": -0.37}, "in_equilibrium_with": ["the phases into which the crystal would decompose, in its place", "solid RuP₂ from the Materials Project", "solid RuS₂ from the Materials Project", "solid RuP₃ from the Materials Project"], "adds_to_formation_energy_eV": 0.45}, "unpaired_electrons": {"+2": 0, "+1": 1, "0": null, "-1": 1, "-2": 0}, "capture_of_a_carrier": {"charge_before": 0, "captures": "hole", "zero_phonon_line_eV": 0.69, "relaxation_energy_eV": 0.13, "mean_phonon_energy_meV": 37, "huang_rhys_factor": 3.6, "classical_barrier_to_nonradiative_capture_eV": 0.59, "emission_peak_if_radiative_eV": 0.56, "emission_width_at_300_K_eV": 0.21}}, "structure": {"cell": {"a": 5.747, "b": 5.772, "c": 5.812, "beta": 110.7}, "sites": [["Ru", "4e", 0.226, 0.0023, 0.2073], ["P", "4e", 0.3489, 0.1216, 0.6278], ["S", "4e", 0.1646, 0.6211, 0.309]], "relaxed_in": "r²SCAN", "starting_structure": "a calculated one from the Materials Project"}, "ground_state": {"method": "r²SCAN", "program": "our DFT code", "energy_above_hull_meV_per_atom": 92, "magnetic_order": "none"}, "notes_on_the_results": {"notes": ["Aligned by the mean electrostatic potential, HSE06's valence-band top lies 0.44 eV below r²SCAN's, and its conduction-band bottom 0.10 eV above r²SCAN's, whose gap is 0.69 eV with the supercell's settings. Unless it is said below, a deep level stays put while those edges move, so its depth changes by that edge's shift.", "At a charge of 0, its nearest P (at first 2.23 Å away) moves about 0.2 Å outwards, and its 3 nearest Ru (at first 2.33 Å away) move about 0.1 Å outwards. At a charge of −1, with one unpaired electron and 54% of the atoms' spin on one P and two Ru, its nearest P (at first 2.23 Å away) moves about 0.05 Å inwards, and its 3 nearest Ru (at first 2.33 Å away) move about 0.1 Å outwards. At a charge of +1, with one unpaired electron and 64% of the atoms' spin on two Ru, its nearest P (at first 2.23 Å away) moves about 0.2 Å outwards, and its 3 nearest Ru (at first 2.33 Å away) move about 0.15 Å outwards. At a charge of +2, its nearest P (at first 2.23 Å away) moves about 0.25 Å outwards, and its 3 nearest Ru (at first 2.33 Å away) move by 0.1 to 0.3 Å outwards. At a charge of −2, its nearest P (at first 2.23 Å away) moves about 0.35 Å inwards, and its 3 nearest Ru (at first 2.33 Å away) move about 0.1 Å outwards.", "These energies put the crystal 12 meV per atom above its competing phases of other formulas, which is within the functional's error, so it is taken as level with them, which narrows the chemical potentials' range or fixes them.", "At a charge of 0 the defect can capture a hole from the valence-band top, which frees 0.69 eV. The atoms then move, by 1.3 amu^½ Å in mass-weighted distance, and give 0.13 eV to phonons, so the emission peaks at 0.56 eV. Of that relaxation, 0.03 eV is the correction for the cell's size, mostly for the ions' polarisation beyond it. The motion and its forces are only those within the cell. By the forces that set off that motion, the phonons' mean energy is 37 meV, and so the Huang–Rhys factor is 3.6. That makes the band 0.16 eV wide at half its height in the cold, and 0.21 eV at 300 K. The two states' parabolas cross 0.59 eV up, which is the classical barrier to capture without light. Any error in HSE06's gap passes into these energies. Stiff modes rule the phonons' mean energy, so the Huang–Rhys factor is a lower bound. In our tests in GaN, this method's emission peaks were 0.15 to 0.9 eV too low.", "The spin isn't settled, since with two unpaired electrons the charge of 0 lies only about 0.12 eV higher than with none. That near the conduction-band bottom, and at so high a charge, (−1/−2) may not lie in the gap at all, given the error of the correction for the cell's size.", "The level (+2/+1) lies inside r²SCAN's own valence band, and would leave the gap if it moved with that edge to HSE06's. The charge −1 is stable by only 0.02 eV, which is within this method's error, so it may not be stable at all. Each charge's spin was chosen at a k-point that splits degenerate levels, and in PBEsol unless another came close there, so a higher one may be the true one.", "The remaining notes are on the crystal's structure and ground state.", "The crystal lies 92 meV per atom above another structure of this formula, one from our own calculations in space group P2_1/c too but with its atoms arranged differently.", "At its size, the gap in r²SCAN is typically 20 to 40% too narrow, by our tests, and can be under half the real one."]}, "run_times": {"this_property": ["Our DFT code, r²SCAN single point (12 atoms, 48 k-points): 8 s on 4 vCPUs (AMD EPYC).", "Our DFT code, HSE06 single point with band energies (12 atoms, 90 k-points, bands at 5 k-points): 2.1 min on 16 vCPUs (AMD EPYC).", "Our DFT code, r²SCAN single point with band energies (12 atoms, 96 k-points, bands at 4 k-points): 9 s on 4 vCPUs (AMD EPYC).", "Our DFT code, r²SCAN DFPT Γ-point phonons, permittivity and Born charges with their ground state (12 atoms, 150 k-points, further k-points of its own for the field's response): 54 s on 16 vCPUs (AMD EPYC).", "pydefect, finite-size charge corrections, 15 runs: 2 to 3 s each on 4 vCPUs (AMD EPYC), summing to 42 s.", "Its runs, timed or not, include those on the perfect crystal, and any on an element, but not those behind its hull of competing phases."]}}